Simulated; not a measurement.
{"formula": "Na2Ga2O3", "space_group": "C2/m", "property": "band gap", "method": {"name": "HSE06, without phonons or spin–orbit coupling, but for the values that name the coupling", "program": "dft", "known_error": "In our tests on 31 oxides and halides of Zn, Cd, Ga, In, Ge, Sn or Sb, HSE06's gap was nearly always narrower than the measured one, by 0.55 eV on average."}, "notes": ["Coordinates of k are in the reciprocal axes of the conventional cell."], "structure": {"cell": {"a": 5.455, "b": 9.408, "c": 7.385, "beta": 103.99}, "sites": [["Na", "2a", 0, 0, 0], ["Na", "2d", 0, 0.5, 0.5], ["Na", "4g", 0, 0.3501, 0], ["Ga", "8j", 0.0566, 0.1683, 0.6698], ["O", "4i", 0.2245, 0, 0.7783], ["O", "8j", 0.2187, 0.1856, 0.2165]], "relaxed_in": "r²SCAN", "starting_structure": "a calculated one, made by putting other elements into a structure from the Materials Project or the Crystallography Open Database and relaxing it with the learned potential PET-OMat"}, "values": {"band_gap_eV": 3.7, "gap_type": "indirect", "valence_top_at": "zone-boundary point k = (0, 1, 0.5)", "conduction_bottom_at": "zone-boundary point k = (0, 0, 0.5)", "least_direct_gap_eV": 3.74, "least_direct_gap_at": "zone-boundary point k = (0, 0, 0.5)", "band_gap_with_spin_orbit_eV": 3.7}, "ground_state": {"method": "r²SCAN", "program": "dft", "energy_above_hull_meV_per_atom": 17, "band_gap_eV": 2.91, "magnetic_order": "none"}, "notes_on_the_results": {"notes": ["Spin–orbit coupling doesn't change the gap in r²SCAN on this structure, and so is taken not to change HSE06's."]}, "run_times": {"this_property": ["HSE06 single point with band energies (14 atoms, 45 k-points, bands at 7 k-points): 26 s on 16 vCPUs (Intel Xeon).", "r²SCAN+SOC single point with band energies (14 atoms, 45 k-points, with a search for the band edges over many further k-points): 19 s on 16 vCPUs (Intel Xeon).", "Together these used 12 vCPU-minutes.", "Of these, the runs added for a study of the band edges with spin–orbit coupling (methods run: r²SCAN+SOC) used 5.1 vCPU-minutes.", "A calculation may also rest on runs that weren't added for it."]}}